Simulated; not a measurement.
{"series": "A free film of rutile (P4₂/mnm) GeO2 with (110) faces, 4 layers of cations thick, bare", "what_changes": "the strain", "about": "These values are gathered from the members' own records, and the series may have further members that aren't given here. A pair of members is compared in the methods that have both. The methods disagree on it if two put it in opposite orders, each by more than any stated margin, and it's otherwise too close to tell if one is within that margin. Signs are counted likewise. A percentage is null where the mean size is within the margin. Agreement between methods doesn't show that they're right.", "quantities": [{"quantity": "the mean surface energy of its two faces, in J/m²", "methods_and_checks": ["Single points, in VASP unless another code is named, on r²SCAN+rVV10 structures that the learned potential PET-MAD searched, at 0 K with static nuclei. One-shot HSE06 is HSE06's energy and levels on r²SCAN+rVV10's orbitals, without self-consistency. r²SCAN+rVV10's bare surface energies, as means over Wulff shapes, against 17 measured on oxides, nearly all by calorimetry on powders: 28% off on average (our mark is 25%), and 7 are too large in size; the changes between them are 79% off (mark 50%), and 37 of 49 go the right way. This missed our marks. The measurements disagree too: monoclinic ZrO2 has 3.45 J/m² by its heat of solution (Radha et al., 2009), and 1.93 by that of adsorbing water (Drazin and Castro, 2015). r²SCAN+rVV10's shifts of the outer atoms, against 18 from diffraction on TiO2, Al2O3, MgO and ZnO: 64% off on average (our mark is 40%), and 12 are too large in size; 16 of 18 have the right sign. This missed our marks. A search with twice the effort, from another seed, found a lower form, by over 0.02 J/m², in 0 of 40 bare films that keep their phase. The largest gain was 0.00 J/m², or 0% of their mean surface energy. The records give the forms so found, but a film with no such start may have missed as much."], "members": [{"member": "at -2% biaxial strain", "r²SCAN+rVV10": 1.397, "r²SCAN": 1.118, "PBEsol": 0.955, "LDA": 1.249, "one-shot HSE06": 0.981}, {"member": "at its crystal's own lattice", "r²SCAN+rVV10": 1.423, "r²SCAN": 1.157, "PBEsol": 0.999, "LDA": 1.276, "one-shot HSE06": 1.027}, {"member": "at +2% biaxial strain", "r²SCAN+rVV10": 1.424, "r²SCAN": 1.171, "PBEsol": 1.017, "LDA": 1.28, "one-shot HSE06": 1.048}, {"member": "with its lattice free", "r²SCAN+rVV10": 1.378, "r²SCAN": 1.112, "PBEsol": 0.962, "LDA": 1.226, "one-shot HSE06": 0.962}], "agreement": {"margin": 0.02, "all methods": {"on_each_member's_sign": {"agree": 4, "disagree": 0}, "on_each_pair's_order": {"agree": 4, "disagree": 0, "too_close_to_tell": 2}}, "r²SCAN against r²SCAN+rVV10": {"on_each_member's_sign": {"agree": 4, "disagree": 0}, "on_each_pair's_order": {"agree": 4, "disagree": 0, "too_close_to_tell": 2}, "mean_difference": -0.266, "mean_absolute_difference_as_percent_of_the_mean_size": 18.9, "mean_absolute_difference_in_changes_between_members_as_percent_of_their_mean_size": 47.6}, "PBEsol against r²SCAN+rVV10": {"on_each_member's_sign": {"agree": 4, "disagree": 0}, "on_each_pair's_order": {"agree": 4, "disagree": 0, "too_close_to_tell": 2}, "mean_difference": -0.422, "mean_absolute_difference_as_percent_of_the_mean_size": 30.0, "mean_absolute_difference_in_changes_between_members_as_percent_of_their_mean_size": 68.9}, "LDA against r²SCAN+rVV10": {"on_each_member's_sign": {"agree": 4, "disagree": 0}, "on_each_pair's_order": {"agree": 4, "disagree": 0, "too_close_to_tell": 2}, "mean_difference": -0.148, "mean_absolute_difference_as_percent_of_the_mean_size": 10.5, "mean_absolute_difference_in_changes_between_members_as_percent_of_their_mean_size": 15.2}, "one-shot HSE06 against r²SCAN+rVV10": {"on_each_member's_sign": {"agree": 4, "disagree": 0}, "on_each_pair's_order": {"agree": 4, "disagree": 0, "too_close_to_tell": 2}, "mean_difference": -0.401, "mean_absolute_difference_as_percent_of_the_mean_size": 28.5, "mean_absolute_difference_in_changes_between_members_as_percent_of_their_mean_size": 85.4}}}, {"quantity": "the film's energy over the compound's usual crystal, in meV per cation", "methods_and_checks": ["Single points, in VASP unless another code is named, on r²SCAN+rVV10 structures that the learned potential PET-MAD searched, at 0 K with static nuclei. One-shot HSE06 is HSE06's energy and levels on r²SCAN+rVV10's orbitals, without self-consistency. r²SCAN+rVV10's bare surface energies, as means over Wulff shapes, against 17 measured on oxides, nearly all by calorimetry on powders: 28% off on average (our mark is 25%), and 7 are too large in size; the changes between them are 79% off (mark 50%), and 37 of 49 go the right way. This missed our marks. The measurements disagree too: monoclinic ZrO2 has 3.45 J/m² by its heat of solution (Radha et al., 2009), and 1.93 by that of adsorbing water (Drazin and Castro, 2015). r²SCAN+rVV10's shifts of the outer atoms, against 18 from diffraction on TiO2, Al2O3, MgO and ZnO: 64% off on average (our mark is 40%), and 12 are too large in size; 16 of 18 have the right sign. This missed our marks. A search with twice the effort, from another seed, found a lower form, by over 0.02 J/m², in 0 of 40 bare films that keep their phase. The largest gain was 0.00 J/m², or 0% of their mean surface energy. The records give the forms so found, but a film with no such start may have missed as much."], "members": [{"member": "at -2% biaxial strain", "r²SCAN+rVV10": 427.2, "r²SCAN": 361.7, "PBEsol": 324.6, "LDA": 365.7, "one-shot HSE06": 306.1}, {"member": "at its crystal's own lattice", "r²SCAN+rVV10": 397.5, "r²SCAN": 323.3, "PBEsol": 279.1, "LDA": 356.6, "one-shot HSE06": 286.9}, {"member": "at +2% biaxial strain", "r²SCAN+rVV10": 460.4, "r²SCAN": 377.8, "PBEsol": 321.2, "LDA": 434.3, "one-shot HSE06": 359.7}, {"member": "with its lattice free", "r²SCAN+rVV10": 385.0, "r²SCAN": 310.7, "PBEsol": 268.7, "LDA": 342.5, "one-shot HSE06": 268.6}], "agreement": {"margin": 3.0, "all methods": {"on_each_member's_sign": {"agree": 4, "disagree": 0}, "on_each_pair's_order": {"agree": 5, "disagree": 1}}, "r²SCAN against r²SCAN+rVV10": {"on_each_member's_sign": {"agree": 4, "disagree": 0}, "on_each_pair's_order": {"agree": 6, "disagree": 0}, "mean_difference": -74.1, "mean_absolute_difference_as_percent_of_the_mean_size": 17.8, "mean_absolute_difference_in_changes_between_members_as_percent_of_their_mean_size": 20.1}, "PBEsol against r²SCAN+rVV10": {"on_each_member's_sign": {"agree": 4, "disagree": 0}, "on_each_pair's_order": {"agree": 5, "disagree": 1}, "mean_difference": -119.0, "mean_absolute_difference_as_percent_of_the_mean_size": 28.5, "mean_absolute_difference_in_changes_between_members_as_percent_of_their_mean_size": 43.7}, "LDA against r²SCAN+rVV10": {"on_each_member's_sign": {"agree": 4, "disagree": 0}, "on_each_pair's_order": {"agree": 6, "disagree": 0}, "mean_difference": -42.7, "mean_absolute_difference_as_percent_of_the_mean_size": 10.2, "mean_absolute_difference_in_changes_between_members_as_percent_of_their_mean_size": 42.1}, "one-shot HSE06 against r²SCAN+rVV10": {"on_each_member's_sign": {"agree": 4, "disagree": 0}, "on_each_pair's_order": {"agree": 6, "disagree": 0}, "mean_difference": -112.0, "mean_absolute_difference_as_percent_of_the_mean_size": 26.9, "mean_absolute_difference_in_changes_between_members_as_percent_of_their_mean_size": 26.2}}}, {"quantity": "the film's gap, in eV", "methods_and_checks": ["Single points, in VASP unless another code is named, on r²SCAN+rVV10 structures that the learned potential PET-MAD searched, at 0 K with static nuclei. One-shot HSE06 is HSE06's energy and levels on r²SCAN+rVV10's orbitals, without self-consistency. The crystals' ionisation energies in HSE06, one-shot or self-consistent, against 9 from photoemission on oxides and GaN: 7% off on average (our mark is 10%), and 3 are too large in size; the changes between them are 71% off (mark 50%), and 24 of 27 go the right way. This missed our marks. A search with twice the effort, from another seed, found a lower form, by over 0.02 J/m², in 0 of 40 bare films that keep their phase. The largest gain was 0.00 J/m², or 0% of their mean surface energy. The records give the forms so found, but a film with no such start may have missed as much. One-shot gaps are wider than self-consistent ones by 10% in TiO2, 32% in CeO2, and within 5% of them in our other compounds that had both."], "members": [{"member": "at -2% biaxial strain", "r²SCAN+rVV10": 2.58, "one-shot HSE06": 3.81}, {"member": "at its crystal's own lattice", "r²SCAN+rVV10": 2.2, "one-shot HSE06": 3.38}, {"member": "at +2% biaxial strain", "r²SCAN+rVV10": 1.82, "one-shot HSE06": 2.97}, {"member": "with its lattice free", "r²SCAN+rVV10": 2.4, "one-shot HSE06": 3.6}], "agreement": {"margin": 0.05, "one-shot HSE06 against r²SCAN+rVV10": {"on_each_member's_sign": {"agree": 4, "disagree": 0}, "on_each_pair's_order": {"agree": 6, "disagree": 0}, "mean_difference": 1.19, "mean_absolute_difference_as_percent_of_the_mean_size": 52.9, "mean_absolute_difference_in_changes_between_members_as_percent_of_their_mean_size": 10.5}}}, {"quantity": "the crystal's ionisation energy through the film's faces, as their mean, in eV", "methods_and_checks": ["Single points, in VASP unless another code is named, on r²SCAN+rVV10 structures that the learned potential PET-MAD searched, at 0 K with static nuclei. One-shot HSE06 is HSE06's energy and levels on r²SCAN+rVV10's orbitals, without self-consistency. The crystals' ionisation energies in HSE06, one-shot or self-consistent, against 9 from photoemission on oxides and GaN: 7% off on average (our mark is 10%), and 3 are too large in size; the changes between them are 71% off (mark 50%), and 24 of 27 go the right way. This missed our marks. A search with twice the effort, from another seed, found a lower form, by over 0.02 J/m², in 0 of 40 bare films that keep their phase. The largest gain was 0.00 J/m², or 0% of their mean surface energy. The records give the forms so found, but a film with no such start may have missed as much. One-shot gaps are wider than self-consistent ones by 10% in TiO2, 32% in CeO2, and within 5% of them in our other compounds that had both."], "members": [{"member": "at -2% biaxial strain", "r²SCAN+rVV10": 8.78, "one-shot HSE06": 9.67}, {"member": "at its crystal's own lattice", "r²SCAN+rVV10": 8.54, "one-shot HSE06": 9.43}, {"member": "at +2% biaxial strain", "r²SCAN+rVV10": 8.34, "one-shot HSE06": 9.24}, {"member": "with its lattice free", "r²SCAN+rVV10": 8.59, "one-shot HSE06": 9.48}], "agreement": {"margin": 0.05, "one-shot HSE06 against r²SCAN+rVV10": {"on_each_member's_sign": {"agree": 4, "disagree": 0}, "on_each_pair's_order": {"agree": 5, "disagree": 0, "too_close_to_tell": 1}, "mean_difference": 0.893, "mean_absolute_difference_as_percent_of_the_mean_size": 10.4, "mean_absolute_difference_in_changes_between_members_as_percent_of_their_mean_size": 2.2}}}, {"quantity": "the mean surface stress, in N/m", "methods_and_checks": ["Single points, in VASP unless another code is named, on r²SCAN+rVV10 structures that the learned potential PET-MAD searched, at 0 K with static nuclei. One-shot HSE06 is HSE06's energy and levels on r²SCAN+rVV10's orbitals, without self-consistency. It hasn't been checked against measurements. A search with twice the effort, from another seed, found a lower form, by over 0.02 J/m², in 0 of 40 bare films that keep their phase. The largest gain was 0.00 J/m², or 0% of their mean surface energy. The records give the forms so found, but a film with no such start may have missed as much."], "members": [{"member": "at -2% biaxial strain", "r²SCAN+rVV10": 2.44}, {"member": "at its crystal's own lattice", "r²SCAN+rVV10": 1.78}, {"member": "at +2% biaxial strain", "r²SCAN+rVV10": 1.26}]}]}